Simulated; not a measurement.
{"material": "amorphous Zn₃₀Ga₂₉In₂₂Zr₁₉ oxide", "family": "amorphous oxide semiconductors", "design": {"base": "Zn", "second": "Zr", "second_percent": 19, "third": "Ga", "third_percent": 29, "fourth": "In", "fourth_percent": 22}, "nominal_atomic_percent": {"Ga": 11.86, "In": 9.0, "O": 59.1, "Zn": 12.27, "Zr": 7.77}, "method": "The learned potential PET-MAD-S 1.6 cooled 6 melts of about 99 atoms (starting temperature 3400 to 4000 K) at 74 to 87 K/ps, with its pressure corrected to DFT's, to 45% of their starting temperature, and then to 300 K in a few ps. r²SCAN+rVV10 then relaxed each glass's atoms and volume at 0 K. Springs kept the hot anions from pairing. So fast a quench leaves more disorder than a real glass has, and the composition may really crystallise or unmix. VASP then calculated the cells in r²SCAN+rVV10 at one k-point, without spin. A cell counts as relaxed if no force is over 0.15 eV/Å. A learned potential proposes how the ions follow a strain or a field, and directions in which it slides are pinned. That can leave one cell's modulus a fifth too high. The moduli are Voigt's averages, an upper bound. Neighbours are counted within 1.32 times the cation's usual distance to its three nearest anions, and their means are over the cations. The mean bond length averages each kind of bond's median. The formation energy is from the elements' crystals and molecules, whose runs had their own cutoff and k-meshes, with no correction. The electrons' responses are plain r²SCAN's. ε∞ is from our DFT code, by perturbation theory on a 3×3×3 mesh, with the cells as VASP had relaxed them. The ions' part of κ is VASP's, with Born charges from a finite field at one k-point. The spectrum is VASP's, of independent electrons on a 3×3×3 mesh, with the empty bands raised by HSE06's shift. Tauc's line is fitted where α is 30,000 to 200,000 per cm, and no gap is given where it ends well below the cells' lowest transitions. The index is at 633 nm, from our DFT code's ε∞, with that spectrum's dispersion.", "check_against_measurements": {"summary": "Against measurements on dense films and bulk glasses of oxides and oxynitrides, this method's mean error, and its root-mean-square error in a change, were: density 1% low and 5% (45 cases); Young's modulus 18% low and 21% (29 cases); index 1% high and 3% (34 cases); dielectric constant κ 3% low and 37% (76 cases); Tauc gap 13% low and 23% (31 cases, and 1 with no value). Over amorphous materials of all sorts, they were 1% high and 2% for 50 bond lengths, and 1% high and 13% for 53 coordination numbers. No formation energy or thermal conductivity was compared. Those cases had ε∞ from VASP's finite field at one k-point, so the index and κ with our DFT code's ε∞ haven't been compared with measurements.", "properties": {"density": {"bar": "met", "least_change_taken_as_resolved": "12%"}, "Young's modulus": {"bar": "missed, with an error in a change of 21% (23% among films), against a bar of 11% and 64% for predicting no change", "least_change_taken_as_resolved": "26%"}, "refractive index": {"bar": "missed, with an error in a change of 4.1% among films, against a bar of 3.5% and 19% for predicting no change", "least_change_taken_as_resolved": "7%"}, "dielectric constant κ": {"bar": "missed, with an error in a change of 37% (45% among films), against a bar of 15% and 90% for predicting no change", "least_change_taken_as_resolved": "57%"}, "mean bond length": {"bar": "missed, with an error in a change of 2.7% among films, against a bar of 2% and 22% for predicting no change", "least_change_taken_as_resolved": "4%"}, "mean coordination number": {"bar": "missed, with an error in a change of 13% (15% among films), against a bar of 10% and 69% for predicting no change", "least_change_taken_as_resolved": "17%"}}}, "density_g_per_cm3": {"mean": 5.638, "standard_error": 0.056, "cells": 6}, "youngs_modulus_gpa": {"mean": 103.453, "standard_error": 4.52, "cells": 6}, "refractive_index": {"mean": 2.044, "standard_error": 0.008, "cells": 4}, "static_dielectric_constant": {"mean": 15.452, "standard_error": 0.495, "cells": 4}, "mean_coordination": {"mean": 4.963, "standard_error": 0.044, "cells": 6}, "mean_bond_length_angstrom": {"mean": 2.028, "standard_error": 0.003, "cells": 6}, "formation_energy_ev_per_atom": {"mean": -2.209, "standard_error": 0.012, "cells": 6}, "reuss_lower_bound_on_youngs_modulus_gpa": 90.304, "neighbours": {"Ga": {"O": {"number": 4.429, "median_distance_angstrom": 1.878}}, "In": {"O": {"number": 5.537, "median_distance_angstrom": 2.152}}, "O": {"Ga": {"number": 0.883, "median_distance_angstrom": 1.878}, "In": {"number": 0.852, "median_distance_angstrom": 2.152}, "Zn": {"number": 0.895, "median_distance_angstrom": 1.986}, "Zr": {"number": 0.806, "median_distance_angstrom": 2.106}}, "Zn": {"O": {"number": 4.301, "median_distance_angstrom": 1.986}}, "Zr": {"O": {"number": 6.152, "median_distance_angstrom": 2.106}}}, "notes_on_the_results": {"remarks": ["HSE06's highest filled and lowest empty levels at Γ, which may be a defect's, lie 3.32, 3.22, 3.29, 3.23 eV apart in the cells. It puts the six levels on each side of the gap 1.22 eV further apart, on average, than r²SCAN does.", "No Tauc gap is given, since the fitted line ends below the cells' lowest transitions.", "The cells' own indices are 2.031, 2.038, 2.040, 2.066, and those cells' mean density is 5.597 g/cm³."]}, "run_times": ["melt and quench on the learned potential PET-MAD-S 1.6, 5 runs (98 to 102 atoms): 2,147 to 3,489 s each on 16 vCPUs (AMD EPYC, Intel Xeon).", "r²SCAN response to a field in our DFT code, 4 runs (98 to 100 atoms): 28 to 42 s each on one H100."]}